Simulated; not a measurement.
{"material": "amorphous Si₇₄N₂₆ at 2.535 g/cm³", "family": "covalent amorphous films", "design": {"base": "Si", "second": "N", "second_percent": 26, "third": null, "third_percent": 0, "fourth": null, "fourth_percent": 0, "packing": 99}, "nominal_atomic_percent": {"N": 26.0, "Si": 74.0}, "method": "One cell of this glass, which learned potentials quenched from the melt and DFT then relaxed. One cell's values scatter about the glass's. Springs hindered gas molecules from forming while it was hot, and where there is Si they also hinder any O from bonding to C or H. The density is an input. So fast a quench leaves far more dangling bonds than a real film has, and the composition may really crystallise or unmix. VASP then calculated the cells in r²SCAN+rVV10 at one k-point, without spin. A cell counts as relaxed if no force is over 0.15 eV/Å. A learned potential proposes how the ions follow a strain or a field, and directions in which it slides are pinned. That can leave one cell's modulus a fifth too high. The moduli are Voigt's averages, an upper bound. Neighbours are counted within 0.4 Å of the sum of their covalent radii but not across four-membered rings, and their means are over the atoms other than hydrogen. The mean bond length averages each kind of bond's median, and leaves out bonds to hydrogen. The formation energy is from the elements' crystals and molecules, whose runs had their own cutoff and k-meshes, with no correction. The electrons' responses are plain r²SCAN's. The spectrum is of independent electrons on a finer mesh, with the empty bands raised by HSE06's shift. The index is at 633 nm, from ε∞ in a finite field, with that spectrum's dispersion. A defect's absorption can pull a cell's index below √ε∞.", "check_against_measurements": {"summary": "Against measurements on deposited films, at their measured densities, this method's mean error, and its root-mean-square error in a change, were: Young's modulus 15% high and 31% (9 cases, and 4 with no value); index 31% high and 76% (10 cases, and 7 with no value); dielectric constant κ 4% low and 23% (13 cases, and 1 with no value). Over amorphous materials of all sorts, they were 1% high and 2% for 50 bond lengths, and 1% high and 13% for 53 coordination numbers. The index did no better than predicting no change. No formation energy or thermal conductivity was compared.", "properties": {"Young's modulus": {"bar": "missed, with an error in a change of 31%, against a bar of 22% and 143% for predicting no change", "least_change_taken_as_resolved": "37%"}, "dielectric constant κ": {"bar": "missed, with an error in a change of 23%, against a bar of 15% and 40% for predicting no change", "least_change_taken_as_resolved": "27%"}, "mean bond length": {"bar": "missed, with an error in a change of 2.7% among films, against a bar of 2% and 22% for predicting no change", "least_change_taken_as_resolved": "4%"}, "mean coordination number": {"bar": "missed, with an error in a change of 13% (15% among films), against a bar of 10% and 69% for predicting no change", "least_change_taken_as_resolved": "17%"}}, "failed": {"refractive index": "an error in a change of 76%, against a bar of 3.5% and 18% for predicting no change"}}, "atoms_in_the_cell": {"N": 26, "Si": 74}, "density_g_per_cm3": 2.535, "youngs_modulus_gpa": 160.173, "mean_coordination": 3.72, "mean_bond_length_angstrom": 2.098, "formation_energy_ev_per_atom": -0.281, "pressure_gpa": 0.729, "static_dielectric_constant": 13.427, "refractive_index": 3.507, "bulk_modulus_gpa": 105.486, "shear_modulus_gpa": 64.227, "electronic_dielectric_constant": 10.982, "hse06_gap_between_levels_at_gamma_ev": 0.854, "failures": [], "structure_from_the_learned_potential": {"cubic_cell_side_angstrom": 11.696, "positions_angstrom": {"N": [[1.486, 2.98, 11.68], [2.894, 8.931, 7.135], [10.752, 5.951, 8.078], [9.735, 5.988, 5.396], [1.622, 6.898, 8.761], [11.507, 7.499, 4.123], [2.393, 9.862, 9.391], [8.885, 7.136, 2.989], [0.846, 2.942, 8.939], [0.126, 5.187, 10.438], [8.199, 9.729, 2.349], [9.6, 11.495, 4.096], [1.915, 7.989, 2.354], [0.129, 10.121, 2.95], [7.738, 0.891, 2.401], [10.706, 7.772, 10.281], [1.176, 0.524, 1.561], [0.424, 9.99, 11.628], [1.431, 7.349, 11.533], [6.216, 2.982, 10.113], [10.101, 11.492, 1.289], [2.933, 5.232, 10.78], [10.821, 8.16, 1.434], [1.411, 0.591, 10.374], [2.139, 5.221, 1.717], [4.198, 6.912, 0.822]], "Si": [[11.693, 3.524, 3.631], [1.545, 6.151, 10.325], [10.466, 6.097, 9.786], [11.346, 10.029, 6.458], [11.098, 11.238, 8.424], [6.594, 1.701, 8.977], [3.991, 0.872, 1.084], [5.814, 4.498, 7.336], [2.656, 4.15, 0.453], [2.126, 0.552, 6.89], [5.547, 10.832, 0.817], [0.965, 7.174, 5.431], [4.617, 3.099, 1.192], [0.683, 6.08, 7.5], [8.459, 4.278, 0.583], [9.832, 1.495, 6.8], [3.23, 2.701, 4.097], [6.472, 0.674, 5.417], [8.149, 5.751, 10.507], [0.275, 8.401, 2.749], [5.449, 2.203, 7.003], [8.074, 4.098, 7.221], [0.036, 10.951, 1.394], [5.161, 7.457, 2.22], [1.784, 9.261, 5.888], [7.212, 0.784, 0.718], [9.047, 8.286, 1.714], [5.335, 3.449, 3.332], [2.432, 0.573, 2.863], [5.997, 9.425, 10.681], [9.343, 0.464, 11.545], [6.101, 4.692, 9.716], [2.67, 8.261, 8.707], [9.35, 5.971, 7.069], [1.344, 3.769, 7.464], [8.911, 11.318, 2.551], [9.753, 4.566, 4.333], [3.281, 10.486, 7.908], [3.298, 8.228, 3.418], [5.967, 7.814, 7.452], [3.206, 2.548, 6.482], [9.153, 10.882, 9.598], [6.428, 9.527, 2.626], [3.145, 10.398, 4.258], [9.199, 8.607, 9.879], [3.051, 6.331, 4.812], [0.28, 3.473, 10.497], [8.289, 7.893, 7.783], [11.575, 2.844, 5.893], [8.705, 11.437, 5.622], [1.893, 1.292, 0.165], [9.804, 2.696, 10.937], [8.584, 2.874, 5.278], [0.981, 1.087, 4.829], [6.596, 2.921, 0.113], [9.2, 9.129, 6.05], [9.791, 7.419, 4.456], [8.319, 5.476, 2.778], [0.962, 1.237, 8.812], [11.666, 8.301, 11.622], [2.43, 6.865, 1.173], [2.051, 4.653, 3.386], [5.581, 10.113, 7.252], [4.798, 7.794, 9.485], [4.502, 6.048, 10.966], [5.245, 6.197, 5.818], [7.133, 1.964, 3.648], [1.036, 10.618, 10.127], [6.855, 11.015, 9.081], [8.808, 2.46, 8.71], [7.703, 7.883, 11.482], [11.247, 11.039, 4.331], [5.424, 10.399, 4.823], [6.063, 5.684, 3.57]]}}, "structure_relaxed_by_dft": {"cubic_cell_side_angstrom": 11.696, "positions_angstrom": {"N": [[1.501, 2.96, 11.659], [2.916, 8.904, 7.14], [10.744, 5.977, 8.081], [9.669, 6.062, 5.422], [1.63, 6.863, 8.744], [11.474, 7.519, 4.135], [2.413, 9.827, 9.411], [8.837, 7.198, 3.019], [0.803, 2.917, 8.929], [0.127, 5.174, 10.431], [8.205, 9.778, 2.366], [9.666, 11.554, 4.095], [1.893, 7.967, 2.343], [0.107, 10.097, 2.939], [7.776, 0.938, 2.397], [10.708, 7.775, 10.274], [1.188, 0.491, 1.582], [0.43, 9.961, 11.643], [1.424, 7.328, 11.516], [6.198, 2.986, 10.103], [10.107, 11.492, 1.265], [2.95, 5.212, 10.776], [10.796, 8.143, 1.427], [1.367, 0.57, 10.399], [2.156, 5.215, 1.688], [4.205, 6.906, 0.806]], "Si": [[11.595, 3.628, 3.55], [1.56, 6.124, 10.311], [10.473, 6.093, 9.788], [11.367, 10.019, 6.475], [11.107, 11.178, 8.445], [6.623, 1.719, 8.961], [3.988, 0.864, 1.097], [5.809, 4.511, 7.322], [2.666, 4.131, 0.441], [2.233, 0.55, 7.042], [5.555, 10.835, 0.844], [0.952, 7.14, 5.418], [4.608, 3.08, 1.186], [0.672, 6.047, 7.494], [8.43, 4.275, 0.598], [9.86, 1.603, 6.701], [3.175, 2.745, 4.122], [6.478, 0.719, 5.376], [8.144, 5.754, 10.509], [0.258, 8.378, 2.741], [5.467, 2.204, 6.994], [8.06, 4.129, 7.224], [0.033, 10.931, 1.386], [5.145, 7.448, 2.218], [1.757, 9.195, 5.92], [7.214, 0.8, 0.724], [9.026, 8.31, 1.72], [5.313, 3.421, 3.328], [2.449, 0.524, 2.87], [6.001, 9.421, 10.69], [9.343, 0.466, 11.53], [6.101, 4.7, 9.694], [2.677, 8.221, 8.709], [9.32, 6.012, 7.098], [1.315, 3.737, 7.442], [8.943, 11.362, 2.555], [9.731, 4.67, 4.326], [3.328, 10.438, 7.95], [3.291, 8.181, 3.408], [5.968, 7.802, 7.461], [3.209, 2.571, 6.524], [9.158, 10.88, 9.592], [6.441, 9.542, 2.673], [3.106, 10.319, 4.262], [9.198, 8.613, 9.887], [3.046, 6.298, 4.785], [0.268, 3.459, 10.498], [8.277, 7.949, 7.78], [0.042, 2.76, 5.722], [8.731, 11.513, 5.622], [1.897, 1.275, 0.17], [9.788, 2.701, 10.942], [8.57, 2.969, 5.239], [1.168, 0.9, 5.037], [6.572, 2.921, 0.107], [9.195, 9.201, 6.053], [9.754, 7.487, 4.488], [8.304, 5.513, 2.77], [0.901, 1.206, 8.832], [11.664, 8.282, 11.624], [2.428, 6.859, 1.154], [1.967, 4.671, 3.355], [5.599, 10.088, 7.276], [4.804, 7.778, 9.488], [4.516, 6.032, 10.963], [5.238, 6.195, 5.795], [7.147, 2.006, 3.64], [1.037, 10.584, 10.135], [6.862, 11.027, 9.079], [8.839, 2.474, 8.665], [7.699, 7.886, 11.493], [11.301, 11.029, 4.324], [5.393, 10.439, 4.855], [6.05, 5.666, 3.531]]}}, "run_times": ["melt and quenches on learned NEPs in LAMMPS, and an anneal on PET-MAD-S 1.6, 6 runs (100 atoms): 3,930 to 4,200 s each on 4 vCPUs (AMD EPYC).", "r²SCAN+rVV10 relaxation in VASP, 6 runs (100 atoms): 392 to 981 s each on 16 vCPUs (AMD EPYC).", "r²SCAN response to a field in VASP, 3 runs (100 atoms): 1,556 to 3,380 s each on 16 vCPUs (AMD EPYC).", "r²SCAN+rVV10 force constants in VASP, 3 runs (100 atoms): 647 to 944 s each on 16 vCPUs (AMD EPYC).", "r²SCAN+rVV10 elastic constants in VASP, 6 runs (100 atoms): 1,069 to 1,561 s each on 16 vCPUs (AMD EPYC).", "HSE06 levels in VASP, 4 runs (100 atoms): 108 to 450 s each on 16 vCPUs (AMD EPYC).", "r²SCAN optical spectrum in VASP, 4 runs (100 atoms): 490 to 787 s each on 16 vCPUs (AMD EPYC, Intel Xeon).", "r²SCAN response to a field in VASP, with no result: 83 s on 16 vCPUs (AMD EPYC)."]}